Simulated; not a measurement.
{"material": "amorphous SiO₂/largely crystalline HfO₂ with an oxide layer of In, at 3.6×10¹⁴ cations/cm²", "family": "thinner and thicker dipole layers between amorphous silica and largely crystalline hafnia", "design": {"dopant": "In", "codopant": null, "share": 50, "cations": 4}, "added_cations_1e14_per_cm2": {"In": 3.63}, "method": "Learned potentials made this structure. NEP89 quenched the two films, and PET-MAD relaxed them, and then, with every mass set to 25 u, melted the middle of the stack at 5000 K, held it at 3200 K for 4.5 ps, cooled it to 1400 K in 9 ps and then to 100 K, and relaxed it. r²SCAN at 500 eV (PAW, Γ point, dipole correction) then relaxed it for up to 12 steps, towards 0.12 eV/Å. Atoms tagged 0 stayed where the potentials put them, and those tagged 2 moved as one body. The undoped stacks' and crystalline oxides' values were calculated beforehand in the DFT code, with the same PAW files. A threshold shift is the vacuum step of a blank, which is the same stack with a layer of HfO₂, less this stack's. The blank's layer has as many cations as this one. What HSE06 adds to the blank is taken from a blank with eight. No cell was tested for whether bonds still join the silica to the hafnia.", "check_against_measurements": "At this dose the method failed its check. With La, Al and Y, mean shifts from the blank were 0.165 V off, where predicting no shift gives 0.166, though the three came out in the measured order. From the stack with no layer, which wasn't the check's zero, they were 0.05 V off. The measured values were interpolated or scaled from other doses, and the other elements and quantities are unchecked at this one. No measured shift was compared for In.", "limits": "There is no silicon channel, gate metal or fixed charge, and the layer was put at the interface by hand. The potentials have no explicit long-range electrostatics. PET-MAD's energies favour large dipoles more than r²SCAN's do, so it probably exaggerates differences between layers. The slab's free faces can set its gap. The melt's height is fixed by an assumed volume for each oxide, which the added thickness mostly repeats.", "note": "This is one small glass. Its step scatters from glass to glass by 0.6 to 1.2 V, depending on the layer, so only the mean of many is a prediction. A state's shares are as the DFT code divides it among the atoms, and another division would give other shares.", "zero_of_the_shifts": "The blank only adds HfO₂ to HfO₂, which should shift nothing, yet its vacuum step lies 0.21 ± 0.05 V from that of the stack with no layer, for an unknown cause. So the zero of these shifts is unsure by about that much, and those from the blank were mostly more negative than the measured ones. This layer's mean shift is negative from the blank and positive from the stack with no layer, so the calculation doesn't show which way it moves a threshold.", "threshold_shift_of_all_cells_V": {"mean": -0.152, "standard_error": 0.062, "cells": 127, "mean_from_the_stack_with_no_layer": 0.06}, "r2SCAN": {"vacuum_step_hafnia_less_silica_eV": -0.94, "slab_gap_eV": 2.945, "highest_filled_state_shares": {"O": 0.95, "Si": 0.0, "Hf": 0.03, "In": 0.02}, "lowest_empty_state_shares": {"O": 0.52, "Si": 0.04, "Hf": 0.03, "In": 0.41}, "threshold_shift_V": -0.902, "largest_force_left_eV_per_angstrom": 0.068, "dopants": {"In": {"effective_coordination_number": 4.48, "oxygen_bond_angstrom": 2.106, "share_of_its_oxygens_on_Si": 0.24, "share_of_its_oxygens_on_Hf": 0.76}}, "Si_O_Si_bridges": 46, "oxygens_on_one_Si": 4, "O_O_bonds": 0}, "structure_from_the_learned_potentials": {"cell_angstrom": [10.5, 10.5, 28.0], "elements": "O Si O Si O O O Si Si Si Si O O O O O O O Si O O O O O O O O Si Si O O O Si Si Si Si O O O O O Si O Si Si O O Si O O O Si Si Si O O Si O O O O O O O O O O Si Si O O Si O O O Hf Hf O O O O Hf Hf O O Hf O O O Hf Hf O Hf O O O O O O Hf Hf Hf O Hf Hf O O O O O O O O O Hf Hf Hf O O O O Hf Hf O O O Hf O O Hf O Hf Hf O Hf O O O O Hf O O O O O O O In O O In In In O", "tags": "0001110010001000011100110010001011000011000011100001111111001111101111101221112211222212211111211122221112111111111222212222221111212121221222221111111111", "positions_angstrom": [[5.39, 8.342, 5.884], [2.246, 3.444, 5.967], [2.34, 6.485, 7.951], [2.578, 9.463, 11.305], [9.082, 5.714, 10.3], [6.314, 9.335, 12.646], [1.194, 2.421, 5.25], [0.856, 8.887, 6.466], [7.803, 4.804, 10.057], [4.861, 2.137, 6.582], [2.404, 6.354, 6.322], [0.125, 1.775, 7.575], [9.747, 8.968, 10.354], [1.341, 10.381, 6.028], [5.27, 7.155, 8.199], [6.27, 3.005, 6.594], [5.158, 4.375, 8.442], [5.272, 6.771, 12.607], [2.498, 1.941, 10.92], [7.682, 5.842, 13.09], [3.773, 2.955, 5.675], [7.704, 4.504, 8.478], [10.32, 7.622, 12.78], [1.643, 4.628, 14.002], [3.962, 6.274, 5.954], [1.108, 8.76, 8.063], [2.421, 8.401, 10.08], [6.443, 4.4, 7.447], [5.823, 9.786, 6.497], [7.312, 9.922, 5.908], [7.612, 10.398, 10.511], [1.628, 7.661, 5.727], [6.334, 5.551, 12.292], [6.674, 2.783, 11.63], [0.986, 2.712, 8.555], [5.941, 8.342, 9.055], [6.418, 5.698, 6.455], [5.719, 9.681, 8.126], [8.947, 9.887, 12.713], [3.612, 8.779, 12.391], [4.353, 1.982, 8.133], [0.433, 1.247, 6.071], [5.031, 0.62, 6.024], [8.786, 10.09, 6.461], [10.16, 9.001, 11.95], [5.264, 8.426, 10.482], [8.038, 0.674, 15.295], [1.553, 7.498, 8.965], [9.752, 8.802, 6.198], [9.444, 0.815, 5.609], [1.853, 4.984, 5.632], [0.926, 3.579, 12.979], [0.055, 5.106, 10.288], [5.149, 8.318, 12.088], [3.184, 0.465, 11.03], [3.412, 3.161, 10.307], [7.454, 10.393, 12.132], [5.813, 2.44, 10.295], [0.121, 3.906, 9.202], [8.699, 10.322, 8.076], [7.56, 8.173, 9.143], [6.54, 5.624, 10.664], [5.914, 3.952, 12.521], [0.86, 6.449, 9.94], [1.372, 1.743, 9.778], [2.088, 3.343, 7.566], [0.503, 4.586, 11.744], [8.47, 9.487, 9.466], [4.684, 3.046, 9.302], [8.009, 3.463, 10.981], [7.035, 1.436, 12.479], [5.295, 6.881, 6.597], [8.437, 1.9, 17.537], [7.723, 0.581, 22.746], [7.395, 9.331, 20.933], [7.238, 7.68, 17.482], [6.892, 0.59, 17.096], [8.75, 4.175, 18.889], [10.164, 0.586, 22.695], [4.866, 9.337, 20.737], [2.876, 9.468, 17.053], [1.804, 0.611, 17.162], [1.032, 4.081, 21.222], [2.472, 4.08, 22.748], [4.913, 7.586, 22.695], [8.868, 5.831, 22.322], [2.873, 2.305, 16.989], [7.723, 4.081, 22.75], [2.145, 2.331, 20.934], [9.894, 2.574, 18.683], [4.452, 9.366, 18.586], [10.206, 2.851, 13.732], [2.019, 4.174, 17.362], [6.007, 0.597, 19.038], [2.473, 0.58, 22.748], [5.789, 9.322, 17.038], [5.959, 7.627, 19.1], [0.482, 0.582, 18.805], [7.395, 2.332, 20.934], [3.617, 5.83, 22.323], [3.618, 9.33, 22.321], [6.282, 4.082, 21.223], [0.786, 7.553, 19.09], [9.887, 5.873, 18.592], [9.943, 9.108, 18.677], [2.145, 9.331, 20.933], [0.29, 2.907, 16.873], [6.023, 5.98, 17.052], [2.136, 7.647, 15.085], [5.76, 2.291, 17.01], [8.006, 7.948, 15.445], [5.925, 4.073, 19.082], [3.442, 4.075, 18.817], [3.244, 5.717, 16.935], [4.501, 2.318, 18.609], [1.031, 0.581, 21.222], [8.869, 2.332, 22.323], [10.164, 4.086, 22.692], [10.118, 2.338, 20.738], [8.688, 7.538, 18.969], [7.723, 7.581, 22.747], [1.032, 7.581, 21.22], [8.868, 9.331, 22.322], [2.472, 7.58, 22.746], [10.116, 9.34, 20.736], [10.116, 5.84, 20.736], [2.028, 7.489, 17.034], [8.51, 5.995, 17.069], [0.26, 8.712, 16.894], [4.623, 5.844, 18.527], [2.145, 5.83, 20.933], [9.41, 2.219, 15.442], [6.282, 7.581, 21.222], [3.378, 0.621, 18.846], [6.282, 0.58, 21.221], [0.819, 4.111, 19.086], [7.395, 5.83, 20.936], [10.164, 7.586, 22.692], [3.481, 7.574, 18.614], [3.618, 2.33, 22.324], [4.867, 2.337, 20.739], [4.913, 4.085, 22.694], [4.913, 0.583, 22.694], [4.866, 5.84, 20.738], [8.115, 3.821, 15.532], [1.922, 2.45, 12.338], [0.302, 0.575, 15.693], [7.17, 4.052, 17.406], [1.12, 9.723, 11.998], [0.719, 5.802, 17.069], [9.372, 9.494, 15.432], [8.119, 5.882, 15.019], [1.392, 6.601, 13.622], [8.318, 9.64, 17.611]]}, "structure_after_r2SCAN": {"cell_angstrom": [10.5, 10.5, 28.0], "elements": "O Si O Si O O O Si Si Si Si O O O O O O O Si O O O O O O O O Si Si O O O Si Si Si Si O O O O O Si O Si Si O O Si O O O Si Si Si O O Si O O O O O O O O O O Si Si O O Si O O O Hf Hf O O O O Hf Hf O O Hf O O O Hf Hf O Hf O O O O O O Hf Hf Hf O Hf Hf O O O O O O O O O Hf Hf Hf O O O O Hf Hf O O O Hf O O Hf O Hf Hf O Hf O O O O Hf O O O O O O O In O O In In In O", "tags": "0001110010001000011100110010001011000011000011100001111111001111101111101221112211222212211111211122221112111111111222212222221111212121221222221111111111", "positions_angstrom": [[5.39, 8.342, 5.884], [2.246, 3.444, 5.967], [2.34, 6.485, 7.951], [2.557, 9.46, 11.313], [9.064, 5.675, 10.35], [6.298, 9.34, 12.622], [1.194, 2.421, 5.25], [0.856, 8.887, 6.466], [7.782, 4.791, 10.056], [4.861, 2.137, 6.582], [2.404, 6.354, 6.322], [0.125, 1.775, 7.575], [9.728, 8.973, 10.339], [1.341, 10.381, 6.028], [5.27, 7.155, 8.199], [6.27, 3.005, 6.594], [5.158, 4.375, 8.442], [5.218, 6.77, 12.562], [2.488, 1.954, 10.924], [7.68, 5.935, 12.862], [3.773, 2.955, 5.675], [7.704, 4.504, 8.478], [10.198, 7.591, 12.755], [1.567, 4.63, 14.081], [3.962, 6.274, 5.954], [1.108, 8.76, 8.063], [2.416, 8.384, 10.092], [6.443, 4.4, 7.447], [5.823, 9.786, 6.497], [7.312, 9.922, 5.908], [7.594, 10.398, 10.49], [1.628, 7.661, 5.727], [6.283, 5.57, 12.21], [6.635, 2.795, 11.614], [0.986, 2.712, 8.555], [5.941, 8.342, 9.055], [6.418, 5.698, 6.455], [5.719, 9.681, 8.126], [8.929, 9.921, 12.688], [3.612, 8.812, 12.38], [4.353, 1.982, 8.133], [0.433, 1.247, 6.071], [5.031, 0.62, 6.024], [8.786, 10.09, 6.461], [10.123, 8.977, 11.929], [5.257, 8.433, 10.472], [7.86, 0.975, 15.008], [1.553, 7.498, 8.965], [9.752, 8.802, 6.198], [9.444, 0.815, 5.609], [1.853, 4.984, 5.632], [0.931, 3.638, 12.934], [0.053, 5.122, 10.27], [5.128, 8.329, 12.075], [3.144, 0.47, 11.038], [3.392, 3.172, 10.288], [7.414, 10.409, 12.104], [5.782, 2.432, 10.285], [0.121, 3.906, 9.202], [8.699, 10.322, 8.076], [7.558, 8.168, 9.132], [6.474, 5.594, 10.58], [5.888, 3.978, 12.493], [0.767, 6.493, 9.877], [1.36, 1.753, 9.788], [2.088, 3.343, 7.566], [0.676, 4.717, 11.706], [8.457, 9.487, 9.456], [4.669, 3.052, 9.296], [7.977, 3.445, 10.964], [6.975, 1.439, 12.438], [5.295, 6.881, 6.597], [8.272, 2.192, 17.254], [7.493, 0.951, 22.423], [7.165, 9.701, 20.61], [7.026, 8.04, 17.172], [6.693, 0.932, 16.773], [8.55, 4.526, 18.536], [9.934, 0.956, 22.372], [4.636, 9.707, 20.413], [2.635, 9.831, 16.761], [1.638, 1.025, 16.885], [0.802, 4.451, 20.898], [2.242, 4.45, 22.425], [4.683, 7.956, 22.372], [8.638, 6.201, 21.998], [2.748, 2.679, 16.647], [7.493, 4.451, 22.427], [1.915, 2.701, 20.61], [9.704, 2.931, 18.38], [4.242, 9.737, 18.27], [10.08, 2.982, 13.47], [1.832, 4.52, 17.001], [5.793, 0.96, 18.707], [2.243, 0.95, 22.424], [5.57, 9.687, 16.711], [5.741, 8.015, 18.779], [0.29, 0.932, 18.509], [7.165, 2.702, 20.611], [3.387, 6.2, 21.999], [3.388, 9.699, 21.998], [6.052, 4.452, 20.9], [0.584, 7.903, 18.763], [9.696, 6.231, 18.269], [9.732, 9.466, 18.353], [1.915, 9.701, 20.61], [0.158, 3.173, 16.59], [5.805, 6.337, 16.773], [2.012, 7.975, 14.801], [5.617, 2.672, 16.687], [7.815, 8.275, 15.138], [5.718, 4.433, 18.765], [3.235, 4.436, 18.478], [3.034, 6.096, 16.629], [4.322, 2.696, 18.274], [0.802, 0.951, 20.899], [8.639, 2.702, 22.0], [9.934, 4.456, 22.369], [9.888, 2.708, 20.414], [8.484, 7.892, 18.652], [7.493, 7.951, 22.424], [0.803, 7.951, 20.896], [8.638, 9.701, 21.999], [2.242, 7.95, 22.422], [9.887, 9.71, 20.413], [9.886, 6.21, 20.413], [1.828, 7.858, 16.763], [8.298, 6.356, 16.781], [-0.002, 8.95, 16.572], [4.404, 6.209, 18.224], [1.915, 6.2, 20.61], [9.231, 2.492, 15.205], [6.052, 7.951, 20.898], [3.173, 1.008, 18.523], [6.052, 0.95, 20.898], [0.616, 4.491, 18.746], [7.165, 6.2, 20.612], [9.934, 7.956, 22.369], [3.267, 7.946, 18.324], [3.388, 2.7, 22.0], [4.637, 2.707, 20.416], [4.683, 4.455, 22.371], [4.684, 0.953, 22.37], [4.636, 6.21, 20.415], [8.064, 4.168, 15.262], [1.937, 2.494, 12.345], [0.133, 0.867, 15.445], [6.967, 4.439, 17.066], [1.09, 9.677, 11.997], [0.494, 6.134, 16.679], [9.215, 9.795, 15.111], [8.189, 6.255, 14.735], [1.303, 6.603, 13.632], [8.102, 9.987, 17.316]]}, "run_times": ["melt and quench of 2 cells with the learned potential PET-MAD, 64 runs (154 atoms): 1,990 to 5,156 s each on 4 vCPUs (AMD EPYC, Intel Xeon).", "r²SCAN relaxation, 127 runs (154 atoms): 94 to 569 s each on 16 vCPUs (AMD EPYC, Intel Xeon).", "HSE06 single point, 4 runs (154 atoms): 332 to 412 s each on 16 vCPUs (AMD EPYC)."]}